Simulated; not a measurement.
{"fragment": "CH3CH(CH3)NCHCH3", "formula": "C5H11N", "face": "η₂-CuAl(001)", "about": "Part of a network of reactions for the thermal atomic layer deposition of CuAl on itself. The slab was cut from the crystal at rev-vdW-DF2's lattice (a = 12.064, b = 4.085, c = 6.914 Å), and is 11.3 Å thick, with its lowest 70% of atoms held and Al and Cu outermost. That cell is monoclinic, with β = 124.9°. In rev-vdW-DF2 it had the lowest surface energy of 43 endings of 6 low-index faces that aren't polar, each in its smallest cell, at chemical potentials midway between those of the film's equilibria with its two neighbouring solids. In rev-vdW-DF2's tests of this slab with Cl, CO and an adatom, a finer k-mesh than the energies' moved an energy of adsorption by up to 0.02 eV (1.6%), a wider cell (where the site was the same) by 0.01 eV (1.1%), and more held layers by 0.05 eV (3.6%), where the percentages are of those energies' mean size. The film is taken to be this form of the crystal, though it may grow in another, or be amorphous.", "method": "Plane-wave PAW DFT. rev-vdW-DF2 made the structures and vibrations, from starts that learned potentials proposed, and r²SCAN+rVV10, optB88-vdW and RPBE are single points on those structures. optB88-vdW is close kin to rev-vdW-DF2, so their agreement shows little, and RPBE has no dispersion, so it binds large fragments too weakly. A star marks what is adsorbed. Each fragment is alone in its cell on a clean face, where a film that grows is crowded and rough. Energies are electronic, with no zero-point energy unless they say so. The slab is Al60Cu55, with its lowest 80 atoms held, in a cell of 1.23 nm² by 30 Å, with a dipole correction. Its k-mesh is 2×2 shifted for structures and 3×3 shifted for energies, which are extrapolated from a Gaussian smearing of 0.2 eV. Each energy had a search for lower electronic states. rev-vdW-DF2's also tested for a magnet, and the other methods have spin only where it found one. Free molecules and solids were relaxed in rev-vdW-DF2 too, in cells and meshes of their own, and each method has one cutoff for them and the slab. Atoms count as bonded within 1.22 times the sum of their covalent radii plus 0.1 Å, and hollows of different stacking aren't told apart. Wavenumbers are with the slab held still, so by the reduced mass the stretch of a bond to one of its atoms is too low, by up to about half where that atom is much the lighter.", "search": "The learned potential PET-MAD relaxed 112 starts, which were made by docking it at random sites. It then tried 96 changes to the lowest. Another learned potential relaxed 144 more starts. DFT relaxed 5 of the proposed structures.", "known_errors": ["Against 9 binding energies of H, O and small molecules on Ru, Rh and Ir, derived from measurements, the mean absolute error was 0.33 eV (29% of the mean size) in rev-vdW-DF2, 0.49 (43%) in r²SCAN+rVV10, 0.33 (29%) in optB88-vdW and 0.29 (25%) in RPBE. In rev-vdW-DF2, all of them were too strong. RPBE's error is mostly that of NH₃ and two alkanes, which it binds too weakly or not at all. In rev-vdW-DF2, 7 differences between them of over 0.2 eV (0.61 on average) were 25% off, and 100% had the right sign. So rev-vdW-DF2 missed our pass mark (0.2 eV and 25%, with differences under 50% off and 85% right in sign). Trends between faces are barely tested. No measured case had a halogen, a precursor or a large ligand, or was on Mo or a compound.", "A random 75 early fragments were searched again, about three times as hard and from another seed. In rev-vdW-DF2 that found a state over 0.1 eV lower (3% of a mean formation energy) in 6 of them, by at most 0.8 eV. The larger ones among them had had about 50 to 65 starts on PET-MAD, where later ones have 112."], "adsorption_energy_eV": {"reaction": "CH3CH(CH3)NCHCH3(g) → CH3CH(CH3)NCHCH3*", "rev-vdW-DF2": -1.75, "r²SCAN+rVV10": -1.73, "optB88-vdW": -1.93, "RPBE": -0.47, "range": "1.46 eV, 99% of their mean size (0.20 eV without RPBE)", "signs": "agree"}, "formation_energy_eV": {"reaction": "5 CH4(g) + NH3(g) → CH3CH(CH3)NCHCH3* + 6 H2(g)", "rev-vdW-DF2": 2.78, "r²SCAN+rVV10": 3.39, "optB88-vdW": 2.55, "RPBE": 4.77, "range": "2.22 eV, 66% of their mean size (0.84 eV without RPBE)", "signs": "agree"}, "desorption": {"about": "Whole, by detailed balance with an ideal gas, assuming that every collision sticks with no barrier, on 15 sites a nm². It may react sooner. The adsorbate's atoms vibrate harmonically on a rigid slab, with imaginary modes and those under 50 cm⁻¹ raised to that, which understates the entropy of what is loosely bound.", "°C": [200, 300, 400], "rev-vdW-DF2_zero_point_change_on_adsorbing_eV": 0.03, "free_energy_of_adsorption_at_10_Pa_eV": {"rev-vdW-DF2": [-0.28, 0.01, 0.31], "r²SCAN+rVV10": [-0.27, 0.03, 0.32], "optB88-vdW": [-0.46, -0.17, 0.13]}, "log10_rate_constant_per_s": {"rev-vdW-DF2": [0.9, 4.0, 6.2], "r²SCAN+rVV10": [1.1, 4.1, 6.3], "optB88-vdW": [-1.0, 2.4, 4.8], "range": [2.1, 1.7, 1.5]}, "unbound_at_this_structure_or_too_weakly_bound_for_a_rate_in": ["RPBE"]}, "in_rev-vdW-DF2": {"bonded": "C to 1 Al; N to 2 Al", "bonds_to_the_slab_Å": {"C5–Al(s)": [2.08], "N7–Al(s)": [2.01, 2.1]}, "own_bonds_Å": {"C1–C5": 1.53, "C5–N7": 1.51, "N7–C8": 1.51, "C8–C10": 1.53, "C8–C14": 1.53}, "bader_charge_e": -1.53, "bader_charges_e": {"C1": 0.01, "C5": -0.3, "N7": -1.45, "C8": 0.29, "C10": 0.02, "C14": 0.01}, "work_function_eV": {"clean": 4.09, "with_it": 3.75}, "largest_move_of_a_slab_atom_Å": 0.64, "wavenumbers_cm-1": "75 82 95 113 189 204 219 228 244 263 298 381 398 450 553 636 736 823 895 902 919 924 997 1055 1090 1112 1131 1150 1290 1312 1342 1349 1350 1369 1419 1423 1432 1442 1447 1451 2813 2878 2907 2909 2932 2966 2969 2980 2997 3014 3034", "poses_and_their_eV_above_it_on_the_structures_mesh": [["C to 1 Al; N to 2 Al", 0.0], ["C to 1 Al; N to 2 Al", 0.06], ["C to 1 Al; N to 1 Al", 0.07], ["N to 1 Al", 0.55]], "structure_Å": "C1 0.00 0.00 2.99; H2 -0.08 0.48 3.98; H3 -1.01 -0.32 2.68; H4 0.60 -0.92 3.13; C5 0.65 0.89 1.93; H6 1.63 1.25 2.31; N7 -0.16 2.11 1.55; C8 -0.48 3.09 2.65; H9 -0.68 4.04 2.11; C10 0.71 3.36 3.58; H11 0.94 2.49 4.21; H12 1.61 3.62 3.01; H13 0.47 4.21 4.24; C14 -1.76 2.76 3.42; H15 -1.66 1.86 4.04; H16 -2.61 2.60 2.73; H17 -2.03 3.61 4.07; Al(s) 1.10 -0.26 0.25; Al(s) 0.86 3.05 0.08; Al(s) -1.81 1.70 0.31"}, "run_times": ["a search for a fragment's poses with the learned potential PET-MAD (132 atoms): 789 s on 16 vCPUs (Intel Xeon).", "relaxations with a learned potential, and not DFT (132 atoms): 43 s on one shared H100.", "rev-vdW-DF2 relaxation of a slab, 6 runs (115 to 132 atoms): 109 to 491 s each on 16 vCPUs (AMD EPYC, Intel Xeon).", "rev-vdW-DF2 single point on a slab, with a search for lower electronic states, 4 runs (115 to 132 atoms): 36 to 1,396 s each on 16 vCPUs (AMD EPYC, Intel Xeon).", "r²SCAN+rVV10 single point on a slab, with a search for lower electronic states, 2 runs (115 to 132 atoms): 228 to 383 s each on 16 vCPUs (AMD EPYC, Intel Xeon).", "optB88-vdW single point on a slab, with a search for lower electronic states, 2 runs (115 to 132 atoms): 113 to 135 s each on 16 vCPUs (AMD EPYC, Intel Xeon).", "RPBE single point on a slab, with a search for lower electronic states, 2 runs (115 to 132 atoms): 85 to 118 s each on 16 vCPUs (AMD EPYC, Intel Xeon).", "rev-vdW-DF2 force constants of an adsorbate by finite differences in the DFT code, 3 runs (132 atoms): 828 to 1,980 s each on 16 vCPUs (AMD EPYC, Intel Xeon)."]}